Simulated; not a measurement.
{"formula": "Bi7Fe3Ti3O21", "space_group": "Cm", "property": "electric field gradients and quadrupole couplings", "method": {"name": "r²SCAN+U (U = 2.5 eV on Fe and 1.4 eV on Ti)", "program": "dft", "known_error": "In our tests on 74 crystals, none a known magnet or with a U, 83 quadrupole couplings lay typically 10% from the measured ones, but small ones can be far off, and in four salts with nearly degenerate d orbitals Fe's Mössbauer splittings were mostly 1.6 to 3 times too large."}, "notes": ["The gradients are for atoms at rest. Vzz is the tensor's principal value of largest size. A coupling is the size of eQVzz/h, for the isotope's tabulated quadrupole moment Q (Stone, IAEA, INDC(NDS)-0833, 2021, and for Bi arXiv:2503.19488). A site's number counts its element's sites in the structure's order. The gradients are calculated with harder PAW data than usual, which can change the gradients at elements other than Bi by about a tenth.", "Spin–orbit coupling is left out, which can move the gradients at and beside Bi. In our tests it moved some heavy elements' by next to nothing, and Bi's in Bi₂Se₃ by over half.", "The gradients are those of the magnetic state, whose order, uneven filling of the orbitals or slight distortion can give a site a gradient or an asymmetry that the structure's symmetry forbids. Where it makes a site's atoms differ, the largest is given. An NQR line leaves out the hyperfine field of that order, which would split it.", "The remaining notes are on the crystal's structure and ground state.", "In our tests on oxides, the gap in r²SCAN with a U missed measured ones by 0.5 eV on average, and was about as often too wide as too narrow.", "With spin–orbit coupling a gap in r²SCAN+U is usually too narrow, so it needn't be nearer the real one than the gap without.", "r²SCAN+U can choose the wrong magnetic order, or give one to a crystal that really has none."], "caution": "Some of these results are doubtful; see the notes after them.", "values": {"sites": {"Bi1": {"Vzz_1e21_V_per_m2": -57.1, "asymmetry": 0.23, "Vzz_axis": "at 40° to its shortest bond (to O)", "isotope": "209Bi", "quadrupole_coupling_size_MHz": 583, "highest_NQR_line_MHz": 96.8}, "Bi2": {"Vzz_1e21_V_per_m2": -60.3, "asymmetry": 0.22, "Vzz_axis": "at 24° to its shortest bond (to O)", "isotope": "209Bi", "quadrupole_coupling_size_MHz": 615, "highest_NQR_line_MHz": 102}, "Bi3": {"Vzz_1e21_V_per_m2": -53.5, "asymmetry": 0.29, "Vzz_axis": "at 30° to its shortest bond (to O)", "isotope": "209Bi", "quadrupole_coupling_size_MHz": 546, "highest_NQR_line_MHz": 90.4}, "Bi4": {"Vzz_1e21_V_per_m2": -56.5, "asymmetry": 0.12, "Vzz_axis": "at 39° to its shortest bond (to O)", "isotope": "209Bi", "quadrupole_coupling_size_MHz": 577, "highest_NQR_line_MHz": 96.0}, "Bi5": {"Vzz_1e21_V_per_m2": -61.4, "asymmetry": 0.14, "Vzz_axis": "at 39° to its shortest bond (to O)", "isotope": "209Bi", "quadrupole_coupling_size_MHz": 627, "highest_NQR_line_MHz": 104}, "Bi6": {"Vzz_1e21_V_per_m2": -63.1, "asymmetry": 0.15, "Vzz_axis": "at 31° to its shortest bond (to O)", "isotope": "209Bi", "quadrupole_coupling_size_MHz": 644, "highest_NQR_line_MHz": 107}, "Bi7": {"Vzz_1e21_V_per_m2": -55.7, "asymmetry": 0.46, "Vzz_axis": "at 40° to its shortest bond (to O)", "isotope": "209Bi", "quadrupole_coupling_size_MHz": 569, "highest_NQR_line_MHz": 93.1}, "Fe1": {"Vzz_1e21_V_per_m2": 2.53, "asymmetry": 0.89}, "Fe2": {"Vzz_1e21_V_per_m2": 2.9, "asymmetry": 0.51}, "Fe3": {"Vzz_1e21_V_per_m2": 2.53, "asymmetry": 0.49}, "Ti1": {"Vzz_1e21_V_per_m2": -5.01, "asymmetry": 0.74, "isotope": "49Ti", "quadrupole_coupling_size_MHz": 29.9, "highest_NQR_line_MHz": 6.05}, "Ti2": {"Vzz_1e21_V_per_m2": 2.47, "asymmetry": 0.29, "isotope": "49Ti", "quadrupole_coupling_size_MHz": 14.8, "highest_NQR_line_MHz": 3.14}, "Ti3": {"Vzz_1e21_V_per_m2": -5.03, "asymmetry": 0.58, "isotope": "49Ti", "quadrupole_coupling_size_MHz": 30.0, "highest_NQR_line_MHz": 6.21}, "O1": {"Vzz_1e21_V_per_m2": 3.0, "asymmetry": 0.47, "isotope": "17O", "quadrupole_coupling_size_MHz": 1.86, "highest_NQR_line_MHz": 0.535}, "O2": {"Vzz_1e21_V_per_m2": 3.55, "asymmetry": 0.98, "isotope": "17O", "quadrupole_coupling_size_MHz": 2.19, "highest_NQR_line_MHz": 0.582}, "O3": {"Vzz_1e21_V_per_m2": -3.42, "asymmetry": 0.82, "isotope": "17O", "quadrupole_coupling_size_MHz": 2.12, "highest_NQR_line_MHz": 0.578}, "O4": {"Vzz_1e21_V_per_m2": -3.28, "asymmetry": 0.85, "isotope": "17O", "quadrupole_coupling_size_MHz": 2.03, "highest_NQR_line_MHz": 0.55}, "O5": {"Vzz_1e21_V_per_m2": -4.14, "asymmetry": 0.45, "isotope": "17O", "quadrupole_coupling_size_MHz": 2.56, "highest_NQR_line_MHz": 0.742}, "O6": {"Vzz_1e21_V_per_m2": 3.79, "asymmetry": 0.82, "isotope": "17O", "quadrupole_coupling_size_MHz": 2.34, "highest_NQR_line_MHz": 0.639}, "O7": {"Vzz_1e21_V_per_m2": 2.41, "asymmetry": 0.75, "isotope": "17O", "quadrupole_coupling_size_MHz": 1.49, "highest_NQR_line_MHz": 0.411}, "O8": {"Vzz_1e21_V_per_m2": -4.15, "asymmetry": 0.51, "isotope": "17O", "quadrupole_coupling_size_MHz": 2.57, "highest_NQR_line_MHz": 0.736}, "O9": {"Vzz_1e21_V_per_m2": -3.73, "asymmetry": 0.48, "isotope": "17O", "quadrupole_coupling_size_MHz": 2.31, "highest_NQR_line_MHz": 0.665}, "O10": {"Vzz_1e21_V_per_m2": -5.18, "asymmetry": 0.91, "isotope": "17O", "quadrupole_coupling_size_MHz": 3.21, "highest_NQR_line_MHz": 0.861}, "O11": {"Vzz_1e21_V_per_m2": -3.44, "asymmetry": 0.18, "isotope": "17O", "quadrupole_coupling_size_MHz": 2.13, "highest_NQR_line_MHz": 0.634}, "O12": {"Vzz_1e21_V_per_m2": -1.75, "asymmetry": 0.58, "isotope": "17O", "quadrupole_coupling_size_MHz": 1.09, "highest_NQR_line_MHz": 0.308}, "O13": {"Vzz_1e21_V_per_m2": -3.92, "asymmetry": 0.17, "isotope": "17O", "quadrupole_coupling_size_MHz": 2.43, "highest_NQR_line_MHz": 0.724}, "O14": {"Vzz_1e21_V_per_m2": -3.94, "asymmetry": 0.3, "isotope": "17O", "quadrupole_coupling_size_MHz": 2.44, "highest_NQR_line_MHz": 0.719}}}, "structure": {"cell": {"a": 5.707, "b": 5.55, "c": 28.331, "beta": 95.35}, "sites": [["Bi", "2a", 0, 0, 0], ["Bi", "2a", 0.0337, 0, 0.1657], ["Bi", "2a", 0.0862, 0, 0.3052], ["Bi", "2a", 0.1584, 0, 0.4589], ["Bi", "2a", 0.2425, 0, 0.6014], ["Bi", "2a", 0.3242, 0, 0.7426], ["Bi", "2a", 0.4475, 0, 0.9118], ["Fe", "2a", 0.4874, 0, 0.2409], ["Fe", "2a", 0.6211, 0, 0.5219], ["Fe", "2a", 0.7017, 0, 0.6639], ["Ti", "2a", 0.4377, 0, 0.0971], ["Ti", "2a", 0.5617, 0, 0.3809], ["Ti", "2a", 0.7888, 0, 0.8109], ["O", "2a", 0.3747, 0, 0.0341], ["O", "2a", 0.4124, 0, 0.1721], ["O", "2a", 0.4679, 0, 0.3127], ["O", "2a", 0.5329, 0, 0.4486], ["O", "2a", 0.6142, 0, 0.5907], ["O", "2a", 0.694, 0, 0.7328], ["O", "2a", 0.7925, 0, 0.8728], ["O", "4b", -0.0046, 0.2594, 0.7985], ["O", "4b", 0.1498, 0.2407, 0.1078], ["O", "4b", 0.1619, 0.2489, 0.9545], ["O", "4b", 0.1994, 0.2319, 0.2453], ["O", "4b", 0.2586, 0.2414, 0.3798], ["O", "4b", 0.3329, 0.235, 0.5157], ["O", "4b", 0.412, 0.2339, 0.658]], "relaxed_in": "r²SCAN+U (U = 2.5 eV on Fe and 1.4 eV on Ti)", "starting_structure": "a calculated one from the Materials Project"}, "ground_state": {"method": "r²SCAN+U", "program": "dft", "energy_above_hull_meV_per_atom": 30, "magnetic_order": "antiferromagnetic"}, "notes_on_the_results": {"notes": ["By Löwdin's projections, Bi2's p orbital along the axis of Vzz holds 0.64 electrons, and the two across it 0.51 each on average; Bi5's p orbital along the axis of Vzz holds 0.66 electrons, and the two across it 0.52 each on average; Bi6's p orbital along the axis of Vzz holds 0.65 electrons, and the two across it 0.51 each on average. These counts move charge from anions to cations, so they compare only between sites with like neighbours, and to about 0.03 electron. In our tests an imbalance of under 0.2 electron followed the gradient poorly.", "Where the asymmetry is near 1, Vzz's sign and axis say little.", "The remaining notes are on the crystal's structure and ground state.", "The ground state's band edges weren't searched for again with spin–orbit coupling, so its gap with that may be too wide."]}, "run_times": {"this_property": ["r²SCAN+U single point with electric field gradients (68 atoms, 40 k-points, spin-polarised, 800 eV cutoff): 7.0 min on 32 vCPUs (AMD EPYC).", "r²SCAN+U single point (68 atoms, 40 k-points, spin-polarised): 10 min on 16 vCPUs (AMD EPYC).", "Together these used 6.5 vCPU-hours."]}}